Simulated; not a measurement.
{"formula": "Cs3TaS4", "space_group": "Pnma", "property": "orbital make-up of the electronic states", "method": {"name": "r²SCAN+rVV10, with Löwdin's projections of the states", "program": "our DFT code", "known_error": "In our tests on 61 crystals, our DFT code and VASP agreed within 0.05 eV on a centre and 1 point on a share nine times in ten, but another choice of orbitals often changes a share by 10 to 60% of itself, and typically moves a centre by 0.1 eV, or by 0.3 for an early metal's d and 0.7 for a metal's p."}, "notes": ["Our DFT code projects the states on free atoms' orbitals, made orthogonal by Löwdin's method, and our own script averages over energy, so counts and shares are approximate.", "A shell's centre is the mean energy of the middle 80% of its filled states, over all its element's atoms, and its marks are the means around their 10% and 90% points. Its count includes its share of the bonds, so a formally empty shell has one too.", "Energies are from the valence-band top, and states are counted down to −17 eV. A shell may have gaps between its marks, so its centre is a mean and needn't be a level. Weight in a distant band can pull a mark far out, and the centre too.", "The shares of the highest filled and the lowest empty state are means over any states that are degenerate with them. Those within 0.3 eV can differ, since a flatter band nearby can outweigh that state.", "The rest of the states lies in shells that aren't named, such as most elements' outer s, or in no orbital, as between the atoms. Most metals' empty p shells aren't projected on, so their neighbours' counts and shares take in part of that weight.", "The empty d shell of Cs isn't projected on, so the other atoms' shares take in part of that weight.", "These states are calculated without spin–orbit coupling, which would split Cs 5p and Ta 5d.", "The remaining notes are on the crystal's structure and ground state.", "The gap in r²SCAN+rVV10 is typically 20 to 30% too narrow, by our tests."], "structure": {"cell": {"a": 9.91, "b": 11.494, "c": 9.93}, "sites": [["Cs", "4c", 0.1492, 0.25, 0.0872], ["Cs", "8d", 0.0461, 0.5393, 0.2915], ["Ta", "4c", 0.2222, 0.25, 0.5179], ["S", "4c", 0.0095, 0.25, 0.43], ["S", "4c", 0.2076, 0.25, 0.7461], ["S", "8d", 0.1678, 0.5861, 0.9522]], "relaxed_in": "r²SCAN+rVV10", "starting_structure": "a measured one from the Crystallography Open Database"}, "values": {"filled_shells": {"Cs 5p": {"electrons_per_atom": 6.0, "centre_eV": -7.32, "lower_mark_eV": -7.8, "upper_mark_eV": -7.1}, "Ta 5d": {"electrons_per_atom": 3.7, "centre_eV": null, "lower_mark_eV": null, "upper_mark_eV": -1.6}, "S 3p": {"electrons_per_atom": 4.9, "centre_eV": -1.19, "lower_mark_eV": -2.3, "upper_mark_eV": -0.1}}, "shares_within_0.3_eV_of_the_valence_band_top_percent": {"S 3p": 97, "the rest": 3}, "shares_within_0.3_eV_of_the_conduction_band_bottom_percent": {"Ta 5d": 56, "S 3p": 23, "the rest": 21}, "shares_of_the_highest_filled_state_percent": {"S 3p": 97, "the rest": 2}, "shares_of_the_lowest_empty_state_percent": {"Ta 5d": 58, "S 3p": 18, "the rest": 24}}, "ground_state": {"method": "r²SCAN+rVV10", "program": "our DFT code", "energy_above_hull_meV_per_atom": 0, "magnetic_order": "none"}, "notes_on_the_results": {"notes": ["Part of Ta 5d lies far down, among the s bands, which pull its lower mark down to −8.3 eV, and can pull its centre too, which comes out at −2.20 eV, so neither is given as a value.", "The highest energy at which Cs 5p holds most of the states is −6.99 eV, and the next band begins 4.25 eV above that."]}, "run_times": {"this_property": ["Our DFT code, r²SCAN+rVV10 single point with density of states (32 atoms, 3×3×3 k-mesh, 180-point k-mesh for the density of states): 1.9 min on 16 vCPUs (AMD EPYC)."]}}